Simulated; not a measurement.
{"formula": "NaBaLaBr6", "space_group": "P-31c", "property": "refractive index and optical absorption", "method": {"name": "r²SCAN+rVV10 by independent particles, moved to HSE06's gap, without excitons, local fields, phonons or spin–orbit coupling", "program": "dft", "known_error": "In our tests on 54 crystals with direct gaps over 1.2 eV, it missed the refractive index measured below the gap by 3% on average, while Abbe numbers were about a quarter too high, and absorption near the edge was often only half the measured."}, "notes": ["r²SCAN+rVV10 misplaces the f levels of La, so the transitions from or to them are unreliable.", "The onsets rest on HSE06's gap, which is too narrow in such halides, and leave out excitons, which lower a real edge and so take back part of that error. In our tests on five, that gap lay from 1.5 eV under the measured edge of absorption to 0.3 above it.", "Coordinates of k are in the reciprocal axes of the conventional cell.", "The remaining notes are on the crystal's structure and ground state.", "The gap of a halide in r²SCAN+rVV10 is typically 25 to 35% too narrow, by our tests."], "caution": "Some of these results are doubtful; see the notes after them.", "structure": {"cell": {"a": 7.496, "c": 13.727}, "sites": [["Na", "2c", "1/3", "2/3", 0.25], ["Ba", "2b", 0, 0, 0], ["La", "2d", "2/3", "1/3", 0.25], ["Br", "12i", -0.0018, 0.3573, 0.6284]], "relaxed_in": "r²SCAN+rVV10", "starting_structure": "a calculated one from the Alexandria database"}, "values": {"refractive_index_at_long_wavelengths": 1.73, "electronic_permittivity": 3.01, "refractive_index_at_589_nm": 1.76, "refractive_index_at_589_nm_by_polarisation": {"across c": 1.77, "along c": 1.76}, "birefringence_at_long_wavelengths": 0.011, "birefringence_at_589_nm": 0.012, "abbe_number": 34, "onset_of_direct_absorption_at_1_per_μm_eV": 5.72, "onset_above_band_gap_eV": 0.1, "onset_of_direct_absorption_at_10_per_μm_eV": 5.81, "direct_absorption_at_589_nm_per_μm": 0, "efficiency_of_an_ideal_solar_cell_0.5_μm_thick_by_direct_absorption_percent": 0.0}, "ground_state": {"method": "r²SCAN+rVV10", "program": "dft", "energy_above_hull_meV_per_atom": 87, "magnetic_order": "none"}, "notes_on_the_results": {"notes": ["Every transition is moved up by 1.19 eV, which makes the least direct gap 5.67 eV, as in HSE06. The band gap in HSE06 is 5.61 eV, and without phonons nothing is absorbed between the two.", "The transition across r²SCAN+rVV10's least direct gap, at a point near k = (0.22, 0, 0), is forbidden or nearly so: its Kane energy 2|p|²/m is under 0.01 eV. The first transition at that point whose mean Kane energy is 1 eV or more lies 0.78 eV higher.", "The polarisations' onsets lie close together: their spread, from where one reaches 1 per μm to where all do, is 0.01 eV.", "Up to 13 eV, the mean ε₂, smoothed by 0.1 eV, has peaks of 4.5 at 6.8 eV and 4.2 at 8.7 eV.", "Spin–orbit coupling, which is left out, narrows the least direct gap by 0.07 eV, and may move the onsets by as much."]}, "run_times": {"this_property": ["HSE06 single point with band energies (18 atoms, 12 k-points, bands at 4 k-points): 33 s on 16 vCPUs (Intel Xeon).", "r²SCAN+rVV10 single point with independent-particle optics (18 atoms, 32 k-points, 219 bands, k·p interpolation between the k-points): 2.7 min on 4 vCPUs (Intel Xeon).", "r²SCAN+rVV10 single point with independent-particle optics (18 atoms, 32 k-points, 1 k-point for the optics, 86 empty bands): 94 s on 4 vCPUs (Intel Xeon).", "Together these used 26 vCPU-minutes."]}}